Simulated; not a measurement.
{"formula": "Y4RhSnGe4", "space_group": "C2/m", "property": "electric field gradients and quadrupole couplings", "method": {"name": "r²SCAN", "program": "dft", "known_error": "In our tests on 74 crystals, 83 quadrupole couplings of various elements lay typically 10% from the measured ones, and within 25% four times in five, though small ones can be far off."}, "notes": ["The gradients are for atoms at rest. Vzz is the tensor's principal value of largest size. A coupling is the size of eQVzz/h, for the isotope's tabulated quadrupole moment Q (Stone, IAEA, INDC(NDS)-0833, 2021). A site's number counts its element's sites in the structure's order.", "Spin–orbit coupling is left out, which can move the gradients at and beside Sn. In our tests it moved some heavy elements' by next to nothing, and Bi's in Bi₂Se₃ by over half."], "caution": "Some of these results are doubtful; see the notes after them.", "structure": {"cell": {"a": 20.336, "b": 4.238, "c": 10.398, "beta": 104.62}, "sites": [["Y", "4i", 0.277, 0, 0.1555], ["Y", "4i", 0.3726, 0, 0.5071], ["Y", "4i", 0.3725, 0, 0.86], ["Y", "4i", 0.457, 0, 0.2246], ["Rh", "4i", 0.2402, 0, 0.6026], ["Sn", "2a", 0, 0, 0], ["Sn", "2c", 0, 0, 0.5], ["Ge", "4i", 0.0624, 0, 0.2818], ["Ge", "4i", 0.1356, 0, 0.6935], ["Ge", "4i", 0.1474, 0, 0.9508], ["Ge", "4i", 0.1963, 0, 0.351]], "relaxed_in": "r²SCAN", "starting_structure": "a guess, made by putting other elements into another crystal's structure, and relaxing or resizing it with learned potentials"}, "values": {"sites": {"Y1": {"Vzz_1e21_V_per_m2": -1.14, "asymmetry": 0.08}, "Y2": {"Vzz_1e21_V_per_m2": 1.53, "asymmetry": 0.09}, "Y3": {"Vzz_1e21_V_per_m2": 3.98, "asymmetry": 0.38}, "Y4": {"Vzz_1e21_V_per_m2": 5.62, "asymmetry": 0.76}, "Rh": {"Vzz_1e21_V_per_m2": 3.76, "asymmetry": 0.47}, "Sn1": {"Vzz_1e21_V_per_m2": -19.3, "asymmetry": 0.2}, "Sn2": {"Vzz_1e21_V_per_m2": -16.3, "asymmetry": 0.56}, "Ge1": {"Vzz_1e21_V_per_m2": -10.2, "asymmetry": 0.95, "Vzz_axis": "along b", "isotope": "73Ge", "quadrupole_coupling_size_MHz": 48.4, "highest_NQR_line_MHz": 7.44}, "Ge2": {"Vzz_1e21_V_per_m2": 9.88, "asymmetry": 0.99, "isotope": "73Ge", "quadrupole_coupling_size_MHz": 46.8, "highest_NQR_line_MHz": 7.15}, "Ge3": {"Vzz_1e21_V_per_m2": -7.92, "asymmetry": 0.43, "Vzz_axis": "along b", "isotope": "73Ge", "quadrupole_coupling_size_MHz": 37.5, "highest_NQR_line_MHz": 6.16}, "Ge4": {"Vzz_1e21_V_per_m2": 10.7, "asymmetry": 0.47, "Vzz_axis": "towards a neighbouring Ge", "isotope": "73Ge", "quadrupole_coupling_size_MHz": 50.7, "highest_NQR_line_MHz": 8.29}}}, "ground_state": {"method": "r²SCAN", "program": "dft", "energy_above_hull_meV_per_atom": 0, "magnetic_order": "none"}, "notes_on_the_results": {"notes": ["By Löwdin's projections, Ge1's p orbital along the axis of Vzz holds 1.19 electrons, and the two across it 0.95 each on average; Ge2's p orbital along the axis of Vzz holds 0.88 electrons, and the two across it 1.08 each on average; Ge4's p orbital along the axis of Vzz holds 0.85 electrons, and the two across it 1.06 each on average. These counts move charge from anions to cations, so they compare only between sites with like neighbours, and to about 0.03 electron. In our tests such counts followed large changes of a gradient, but not always those of about 10%.", "At Y1, Y2, Y3, Y4, Rh, Sn1 and Sn2, a coarser mesh of k-points may change the gradient by up to a quarter, or by 0.04 × 10²¹ V/m² where it is small.", "Where the asymmetry is near 1, Vzz's sign and axis say little."]}, "run_times": {"this_property": ["r²SCAN single point with electric field gradients, 2 runs (20 atoms): 24 s (192 k-points) and 42 s (480 k-points) on 16 vCPUs (AMD EPYC).", "r²SCAN single point (20 atoms, 192 k-points): 30 s on 16 vCPUs (AMD EPYC).", "Together these used 26 vCPU-minutes."]}}